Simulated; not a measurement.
{"formula": "Sc3Ni6Ga2", "space_group": "Im-3m", "property": "plasma frequency and Fermi velocity", "method": {"name": "r²SCAN", "program": "The DFT code and BoltzTraP2 26.3.1", "known_error": "In our tests on 28 metals, its plasma frequencies missed the measured ones by 13% in the median and were mostly too high, most of all in the magnets Fe and FeSn, at 1.7 and 2.6 times the measured."}, "notes": ["BoltzTraP2 interpolated the bands from 444 irreducible k-points. The sums over the Fermi surface are at 300 K, without spin–orbit coupling. The plasma frequency is Drude's, unscreened. All electrons are taken to have one mean free path λ, which isn't calculated. Correlations that make electrons heavier are left out."], "structure": {"cell": {"a": 8.538}, "sites": [["Sc", "12e", 0.2894, 0, 0], ["Ni", "24h", 0, 0.3418, 0.3418], ["Ga", "8c", 0.25, 0.25, 0.25]], "relaxed_in": "r²SCAN", "starting_structure": "a calculated one from the Alexandria database"}, "values": {"plasma_frequency_eV": 2.17, "rms_fermi_velocity_1e5_m_per_s": 2.12, "resistivity_times_mean_free_path_1e-16_ohm_m2": 24.3}, "ground_state": {"method": "r²SCAN", "program": "dft", "energy_above_hull_meV_per_atom": 0, "magnetic_order": "none"}, "notes_on_the_results": {"notes": ["On their own k-mesh, these sums have 0.57 states per eV and atom at the Fermi level."]}, "run_times": {"this_property": ["r²SCAN single point with band energies, 9 runs (22 atoms, 6×6×6 k-mesh): from 12 s (bands at 84 k-points) to 57 s (bands at 320 k-points) on 16 vCPUs, summing to 5.6 min.", "BoltzTraP2, band interpolation and Boltzmann transport, 5 runs (22 atoms, 11 bands): from 4 s (35 irreducible k-points) to 10 s (444 irreducible k-points) on 4 vCPUs (AMD EPYC), summing to 29 s.", "Together these used 91 vCPU-minutes."]}}